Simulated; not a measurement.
{"formula": "ScMg3Ag4", "space_group": "P4/mmm", "property": "plasma frequency and Fermi velocity", "method": {"name": "r²SCAN", "program": "The DFT code and BoltzTraP2 26.3.1", "known_error": "In our tests on 28 metals, its plasma frequencies missed the measured ones by 13% in the median and were mostly too high, most of all in the magnets Fe and FeSn, at 1.7 and 2.6 times the measured."}, "notes": ["BoltzTraP2 interpolated the bands from 354 irreducible k-points. The sums over the Fermi surface are at 300 K, without spin–orbit coupling. The plasma frequency is Drude's, unscreened. All electrons are taken to have one mean free path λ, which isn't calculated. Correlations that make electrons heavier are left out."], "values": {"plasma_frequency_eV": 5.79, "rms_fermi_velocity_1e5_m_per_s": 7.44, "resistivity_times_mean_free_path_1e-16_ohm_m2": 11.3, "lowest_plasma_frequency_eV": 5.71, "highest_plasma_frequency_eV": 5.94, "resistivity_times_mean_free_path_along_best_axis_1e-16_ohm_m2": 10.3, "resistivity_times_mean_free_path_along_worst_axis_1e-16_ohm_m2": 11.9}, "structure": {"cell": {"a": 4.71, "c": 6.698}, "sites": [["Sc", "1a", 0, 0, 0], ["Mg", "1b", 0, 0, 0.5], ["Mg", "1c", 0.5, 0.5, 0], ["Mg", "1d", 0.5, 0.5, 0.5], ["Ag", "4i", 0, 0.5, 0.2537]], "relaxed_in": "r²SCAN", "starting_structure": "a calculated one from the Alexandria database"}, "ground_state": {"method": "r²SCAN", "program": "dft", "energy_above_hull_meV_per_atom": 20, "magnetic_order": "none"}, "notes_on_the_results": {"notes": ["The plasma frequency is 5.71 eV in the ab plane and 5.94 along c, with a root mean square of 5.79. On their own k-mesh, these sums have 0.43 states per eV and atom at the Fermi level.", "The resistivity times λ is 11.9 × 10⁻¹⁶ Ω m² in the ab plane and 10.3 along c, with a harmonic mean of 11.3."]}, "run_times": {"this_property": ["r²SCAN single point with band energies, 2 runs (8 atoms, 294 k-points): 13 s (bands at 144 k-points) and 15 s (bands at 60 k-points) on 4 vCPUs (AMD EPYC).", "r²SCAN single point with band energies, 3 runs (8 atoms, 294 k-points): from 9 s to 12 s (both of those: bands at 320 k-points) on 16 vCPUs (AMD EPYC), summing to 31 s.", "BoltzTraP2, band interpolation and Boltzmann transport, 3 runs (8 atoms, 6 bands): from 11 s (60 irreducible k-points) to 15 s (354 irreducible k-points) on 4 vCPUs (AMD EPYC), summing to 39 s.", "Together these used 13 vCPU-minutes."]}}